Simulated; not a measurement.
{"formula": "Ag4BeF6", "space_group": "Cc", "property": "refractive index and optical absorption", "method": {"name": "r²SCAN by independent particles, moved to HSE06's gap, without excitons, local fields, phonons or spin–orbit coupling", "program": "dft", "known_error": "In our tests on 54 crystals with direct gaps over 1.2 eV, it missed the refractive index measured below the gap by 3% on average, while Abbe numbers were about a quarter too high, and absorption near the edge was often only half the measured."}, "notes": ["The onsets share the error of HSE06's gap. In our tests on 80 compounds of Cu or Ag, HSE06 missed the measured gap by 0.35 eV on average, and was usually too narrow.", "The remaining notes are on the crystal's structure and ground state.", "r²SCAN puts Cu's and Ag's filled d levels too high, so such a compound's gap is typically 1 to 2 eV too narrow, and can close."], "caution": "Some of these results are doubtful; see the notes after them.", "structure": {"cell": {"a": 8.758, "b": 6.757, "c": 10.6, "beta": 107.5}, "sites": [["Ag", "4a", 0, 0.1125, 0], ["Ag", "4a", 0.074, 0.3053, 0.2645], ["Ag", "4a", 0.26, 0.3374, 0.6277], ["Ag", "4a", 0.3098, 0.1296, 0.8812], ["Be", "4a", 0.423, 0.2286, 0.1863], ["F", "4a", 0.0389, 0.0931, 0.6966], ["F", "4a", 0.1723, 0.1409, 0.455], ["F", "4a", 0.2513, 0.2905, 0.1056], ["F", "4a", 0.2898, 0.4565, 0.8376], ["F", "4a", 0.432, 0.1525, 0.3256], ["F", "4a", 0.4775, 0.056, 0.111]], "relaxed_in": "r²SCAN", "starting_structure": "a calculated one from the Alexandria database"}, "values": {"refractive_index_at_long_wavelengths": 1.79, "electronic_permittivity": 3.2, "refractive_index_at_589_nm": 1.85, "refractive_index_at_589_nm_by_polarisation": {"along b": 1.81, "nearly perpendicular to the ab plane": 1.85, "at 5° from a": 1.89}, "birefringence_at_long_wavelengths": 0.064, "birefringence_at_589_nm": 0.081, "abbe_number": null, "onset_of_direct_absorption_at_1_per_μm_eV": 2.8, "onset_above_band_gap_eV": 0.46, "onset_of_direct_absorption_at_10_per_μm_eV": 3.81, "direct_absorption_at_589_nm_per_μm": 0, "efficiency_of_an_ideal_solar_cell_0.5_μm_thick_by_direct_absorption_percent": 7.5}, "ground_state": {"method": "r²SCAN", "program": "dft", "energy_above_hull_meV_per_atom": 16, "magnetic_order": "none"}, "notes_on_the_results": {"notes": ["Every transition is moved up by 1.26 eV, which makes the least direct gap 2.34 eV, as in HSE06. That is also its band gap.", "The transition across r²SCAN's least direct gap, at Γ, is forbidden or nearly so: its Kane energy 2|p|²/m is under 0.01 eV. No transition at that point up to 3.0 eV higher has a mean Kane energy of 1 eV.", "Direct absorption that is under 1 per μm, but can still matter in a thick piece, begins at the least direct gap of 2.34 eV.", "Some polarisation reaches 1 per μm at 2.69 eV, and at 2.99 eV all of them do, a spread of 0.30 eV. The first polarisation lies at 54° from c and the last at 22° from c, 75° apart.", "Up to 9 eV, the mean ε₂, smoothed by 0.1 eV, has peaks of 1.5 at 4.3 eV and 1.9 at 7.3 eV.", "The mean index rises by 0.0706 from 656 to 486 nm, for an Abbe number of 12.1, which doesn't count, since the crystal absorbs at or near those wavelengths.", "Sunlight (AM1.5G) offers 8.4 mA/cm² above the band gap of 2.34 eV, of which a film 500 nm thick on a mirror, with no reflection at its front, absorbs 4.1. With only the radiative loss of a perfect absorber with that gap, a film's efficiency would be 7.5%. That is as uncertain as the absorption near the edge.", "The shift exceeds the gap that it corrects, so the strength of the absorption near the edge is uncertain."]}, "run_times": {"this_property": ["HSE06 single point with band energies (22 atoms, 48 k-points, bands at 3 k-points): 83 s on 16 vCPUs (Intel Xeon).", "r²SCAN single point with independent-particle optics (22 atoms, 75 k-points, 185 bands, k·p interpolation between the k-points): 6.3 min on 4 vCPUs (Intel Xeon).", "r²SCAN single point with independent-particle optics (22 atoms, 75 k-points, 1 k-point for the optics, 29 empty bands): 97 s on 4 vCPUs (Intel Xeon).", "Together these used 54 vCPU-minutes."]}}